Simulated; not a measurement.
{"formula": "Ca7Pd4Sn13", "space_group": "P4/m", "property": "Mössbauer parameters", "of": {"nucleus": "119Sn"}, "method": {"name": "r²SCAN", "program": "dft", "known_error": "In our tests its isomer shifts missed 27 measured ones by 0.12 mm/s on average, and its splittings were typically a quarter off, and too large for tin(II)."}, "notes": ["The parameters are for atoms at rest. Velocities are for the γ ray of 23.87 keV. The splitting has the sign of eQVzz, for the excited level's tabulated quadrupole moment Q of −132 mb (Stone, IAEA, INDC(NDS)-0833, 2021). A site's number counts its element's sites in the structure's order.", "The isomer shift is against CaSnO₃ or SnO₂, from the density at the nucleus by a straight line that is fitted to the measured shifts of 27 sites. How well it ranks similar crystals hasn't been tested.", "Spin–orbit coupling is left out, which can move the gradients at and beside Sn. In our tests it moved some heavy elements' by next to nothing, and Bi's in Bi₂Se₃ by over half."], "structure": {"cell": {"a": 11.438, "c": 4.669}, "sites": [["Ca", "1a", 0, 0, 0], ["Ca", "2f", 0, 0.5, 0.5], ["Ca", "4k", 0.3335, 0.3326, 0.5], ["Pd", "4j", 0.1185, 0.7172, 0], ["Sn", "1c", 0.5, 0.5, 0], ["Sn", "4j", 0.115, 0.2855, 0], ["Sn", "4j", 0.2217, 0.5086, 0], ["Sn", "4k", 0.0732, 0.8157, 0.5]], "relaxed_in": "r²SCAN", "starting_structure": "a guess, made by putting other elements into another crystal's structure, and relaxing or resizing it with learned potentials"}, "values": {"sites": {"Sn1": {"isomer_shift_mm_per_s": 2.16, "quadrupole_splitting_mm_per_s": 1.72, "Vzz_1e21_V_per_m2": -20.7, "asymmetry": 0, "Vzz_axis": "along c"}, "Sn2": {"isomer_shift_mm_per_s": 2.02, "quadrupole_splitting_mm_per_s": 1.04, "Vzz_1e21_V_per_m2": -11.6, "asymmetry": 0.74, "Vzz_axis": "at right angles to c"}, "Sn3": {"isomer_shift_mm_per_s": 1.99, "quadrupole_splitting_mm_per_s": -1.21, "Vzz_1e21_V_per_m2": 13.6, "asymmetry": 0.69, "Vzz_axis": "at right angles to c"}, "Sn4": {"isomer_shift_mm_per_s": 2.17, "quadrupole_splitting_mm_per_s": -1.66, "Vzz_1e21_V_per_m2": 20.0, "asymmetry": 0.12, "Vzz_axis": "at right angles to c"}}, "mean_isomer_shift_mm_per_s": 2.07}, "ground_state": {"method": "r²SCAN", "program": "dft", "energy_above_hull_meV_per_atom": 20, "magnetic_order": "none"}, "notes_on_the_results": {"notes": ["By Löwdin's projections, Sn1's valence shell holds 1.48 s and 2.84 p electrons, of which the p orbital along the axis of Vzz holds 1.21 electrons, and the two across it 0.81 each on average; Sn3's valence shell holds 1.43 s and 3.12 p electrons, of which the p orbital along the axis of Vzz holds 0.89 electrons, and the two across it 1.11 each on average; Sn4's valence shell holds 1.48 s and 2.71 p electrons, of which the p orbital along the axis of Vzz holds 0.76 electrons, and the two across it 0.97 each on average. These counts move charge from anions to cations, so they compare only between sites with like neighbours, and to about 0.03 electron. In our tests such counts followed large changes of a gradient, but not always those of about 10%. In a few test crystals an s electron was worth about +3.6 mm/s of shift, and a p electron −0.4."]}, "run_times": {"this_property": ["r²SCAN single point with electric field gradients, 2 runs (24 atoms): 30 s (144 k-points) and 53 s (288 k-points) on 16 vCPUs (Intel Xeon).", "r²SCAN single point (24 atoms, 144 k-points): 53 s on 16 vCPUs (Intel Xeon).", "Together these used 36 vCPU-minutes."]}}